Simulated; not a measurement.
{"formula": "Zn0.938Cr0.062O", "space_group": "P6_3mc", "property": "random alloy", "of": {"alloy": "Zn1-xCrxO", "x": 0.062}, "method": {"name": "r²SCAN on a special quasirandom cell of 64 atoms, at 0 K and without the entropy of mixing", "program": "The DFT code, and icet 4.0 for the arrangement", "known_error": "We have no test on such alloys, and in our tests on eight alloys of two metals, the mixing energy missed the measured or fitted one by 17 meV per atom on average, and by 48 in Cu–Au."}, "notes": ["In our tests two codes' mixing energies differed by up to 1.3 meV per atom, which here would be 0.04 eV in the interaction parameter.", "The cell's spins were started in the antiferromagnetic order that was found for CrO. No other start was tried, so a lower state may exist, and a real alloy's spins may be disordered. The mixing energy is taken from each end member's own lowest state, which for ZnO has no moments.", "In our tests on metals, r²SCAN made strong magnets' moments 14% too large on average, and gave moments to many that have no magnetic order, which can also shift a mixing energy.", "Without a U, r²SCAN's gap in a compound with moments on an open d shell can be several times too narrow, or missing.", "The cell holds only 2 Cr atoms, so it is a rough stand-in for a random alloy.", "The distances are means over each shared site's 4 nearest atoms.", "The formation energy is relative to hcp Zn, antiferromagnetic bcc Cr and O₂ molecules."], "caution": "Some of these results are doubtful; see the notes after them.", "values": {"mixing_energy_meV_per_atom": 13.0, "interaction_parameter_eV_per_shared_site": 0.442, "formation_energy_eV_per_atom": -1.622, "net_spin_moment_μB_per_atom": null, "mean_sizes_of_spin_moments_in_atomic_spheres_μB": {"Cr": 2.62}, "density_g_per_cm3": 5.64, "volume_Å3_per_atom": 11.86, "volume_above_vegards_law_percent": 0.9, "mean_nearest_neighbour_distances_Å": {"Zn–O": 1.98, "Cr–O": 1.97}}, "structure": {"cell": {"a": 3.251, "c": 5.182}, "sites": [[{"Zn": 0.938, "Cr": 0.062}, "2b", "1/3", "2/3", 0], ["O", "2b", "1/3", "2/3", 0.3828]], "relaxed_in": "r²SCAN", "starting_structure": "one between the relaxed ZnO and CrO, both begun in the structure of ZnO, which is a measured one from the Crystallography Open Database"}, "ground_state": {"method": "r²SCAN", "program": "dft", "energy_above_hull_meV_per_atom": 59}, "notes_on_the_results": {"notes": ["The cell has no gap in r²SCAN, so HSE06 wasn't run.", "CrO relaxes far from this structure, into space group Pc, and the mixing energy and Vegard's law are taken from that form.", "By a learned potential, CrO would distort in this structure and gain 3 meV per atom. Its energy and volume leave that out, while the alloy's cell was free to distort, so the mixing energy may be too low, and the departure from Vegard's law may be the distortion's.", "Among measured and predicted phases the hull is of ZnO (P6_3mc), ZnCr2O4 (Fd-3m) and Zn, and lies 46 meV per atom below those end members.", "The mixing energy takes the end members on the cell's own k-points, and would be 13.0 meV per atom with them on their usual meshes. In our tests on small cells of metals, the k-points left errors of up to 4 meV per atom in the mixing energy.", "The cell's net moment of 0.11 μB per atom doesn't count as a value, since it depends on how this one arrangement shares the atoms between the two directions of spin.", "The structure is the supercell's average, in ZnO's symmetry, and the atoms lie up to 0.25 Å from its sites. A learned potential took the relaxation's first steps, and DFT finished it."]}, "run_times": {"this_property": ["r²SCAN single point, 2 runs (4 atoms): 5 s (1,008 k-points) and 6 s (245 k-points, spin-polarised) on 4 vCPUs (Intel Xeon).", "r²SCAN relaxation (4 atoms, 245 k-points, 4 steps): 5 s on 4 vCPUs (Intel Xeon).", "r²SCAN single point with band energies, 2 runs (4 atoms, 245 k-points): 4 s (bands at 3 k-points) and 6 s (bands at 125 k-points) on 4 vCPUs (Intel Xeon).", "The learned potential PET-OMat, first guess at the structure, which DFT may not use (4 atoms): 12 s on 4 vCPUs (AMD EPYC).", "r²SCAN single point, 26 runs: from 5 s (4 atoms, 405 k-points, spin-polarised, light settings) to 23 s (4 atoms, 2,304 k-points) on 4 vCPUs (AMD EPYC), summing to 4.0 min.", "r²SCAN single point, 21 runs (spin-polarised): from 9 s (16 atoms, 180 k-points, light settings) to 6.9 min (64 atoms, 144 k-points) on 16 vCPUs (AMD EPYC), summing to 16 min.", "r²SCAN relaxation, 2 runs (4 atoms, spin-polarised): 20 s (847 k-points, 8 steps) and 20 s (1,008 k-points, 6 steps) on 4 vCPUs (AMD EPYC).", "r²SCAN relaxation, 20 runs (spin-polarised): from 8 s (8 atoms, 420 k-points, 2 steps) to 3.7 min (64 atoms, 36 k-points, 6 steps) on 16 vCPUs (AMD EPYC), summing to 11 min.", "r²SCAN single point with band energies, 2 runs (16 atoms, 1,296 k-points, spin-polarised): 57 s (bands at 26 k-points) and 76 s (bands at 223 k-points) on 16 vCPUs (AMD EPYC).", "The learned potential PET-OMat, relaxations of the shaken end members, with the choice of their supercell (64 atoms): 2.5 min on 4 vCPUs (AMD EPYC).", "icet and the learned potential PET-OMat, search for a special quasirandom structure, and its relaxation to start DFT from (64 atoms): 1.8 min on 4 vCPUs (AMD EPYC).", "Together these used 8.4 vCPU-hours.", "Its runs, timed or not, include those on its pure end members."]}}